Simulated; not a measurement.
{"formula": "Pd7Bi2Se2", "space_group": "C2/m", "property": "orbital make-up of the electronic states", "method": {"name": "r²SCAN, with Löwdin's projections of the states", "program": "our DFT code", "known_error": "In our tests on 61 crystals, our DFT code and VASP agreed within 0.05 eV on a centre and 1 point on a share nine times in ten, but another choice of orbitals often changes a share by 10 to 60% of itself, and typically moves a centre by 0.1 eV, or by 0.3 for an early metal's d and 0.7 for a metal's p."}, "notes": ["Our DFT code projects the states on free atoms' orbitals, made orthogonal by Löwdin's method, and our own script averages over energy, so counts and shares are approximate.", "A shell's centre is the mean energy of the middle 80% of its filled states, over all its element's atoms, and its marks are the means around their 10% and 90% points. Its count includes its share of the bonds, so a formally empty shell has one too.", "Energies are from the Fermi level, and states are counted down to −12 eV, or −17 for Bi 6s, Bi 6p and Se 4p. A shell may have gaps between its marks, so its centre is a mean and needn't be a level. Weight in a distant band can pull a mark far out, and the centre too.", "Densities of states are of both spins, and are converged to about 5%, except beside narrow peaks and in dips. Those at the Fermi level are averaged over about 0.1 eV, so beside a steep edge they take in its tail.", "The rest of the states lies in shells that aren't named, such as most elements' outer s, or in no orbital, as between the atoms. Most metals' empty p shells aren't projected on, so their neighbours' counts and shares take in part of that weight.", "These states are calculated without spin–orbit coupling, which would split Bi 6p and Se 4p."], "values": {"filled_shells": {"Pd 4d": {"electrons_per_atom": 9.3, "centre_eV": -2.93, "lower_mark_eV": -4.9, "upper_mark_eV": -1.4}, "Bi 6s": {"electrons_per_atom": 1.8, "centre_eV": -11.28, "lower_mark_eV": -11.9, "upper_mark_eV": -4.4}, "Bi 6p": {"electrons_per_atom": 2.9, "centre_eV": -3.65, "lower_mark_eV": -5.8, "upper_mark_eV": -0.8}, "Se 4p": {"electrons_per_atom": 4.3, "centre_eV": -4.51, "lower_mark_eV": -6.4, "upper_mark_eV": -1.0}}, "states_at_the_fermi_level_per_eV_per_atom": 0.38, "mean_states_per_eV_per_atom_in_ranges_from_the_fermi_level": {"−1.5 to 0 eV": 0.65, "−0.3 to 0 eV": 0.33, "0 to 0.3 eV": 0.45, "0 to 1.5 eV": 0.48}, "shares_at_the_fermi_level_percent": {"Pd 4d": 45, "Bi 6p": 23, "Se 4p": 17, "Bi 6s": 2, "the rest": 13}, "states_at_the_fermi_level_per_eV_per_atom_of_its_element": {"Pd 4d": 0.27, "Bi 6s": 0.046, "Bi 6p": 0.48, "Se 4p": 0.36}}, "structure": {"cell": {"a": 8.635, "b": 9.054, "c": 5.736, "beta": 110.06}, "sites": [["Pd", "2a", 0, 0, 0], ["Pd", "4i", 0.1755, 0, 0.508], ["Pd", "8j", 0.1703, 0.2525, 0.1783], ["Bi", "4h", 0, 0.2694, 0.5], ["Se", "4i", 0.2737, 0, 0.9746]], "relaxed_in": "r²SCAN", "starting_structure": "a calculated one from the Alexandria database"}, "ground_state": {"method": "r²SCAN", "program": "our DFT code", "energy_above_hull_meV_per_atom": 82, "magnetic_order": "none"}, "notes_on_the_results": {"notes": ["Within 1.5 eV of the Fermi level the density of states, per eV and atom and averaged over about 0.1 eV, is highest (1.24) at the lower end of that range. Within 1.5 eV of the Fermi level it is lowest (0.31) at −0.15 eV."]}, "run_times": {"this_property": ["Our DFT code, r²SCAN single point with density of states (11 atoms, 252 k-points, 1,452-point k-mesh for the density of states): 84 s on 16 vCPUs (Intel Xeon)."]}}